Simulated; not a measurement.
{"molecule": "GeFI", "what": "The cross section and rate for the ionisation of fluoroiodogermylene by electrons, with its polarisability, in the gas", "formula": "FGeI", "about": "Each species is calculated as one molecule in vacuum, in its lowest form found. Molecules are chosen to fill series, and some have never been made.", "series": ["The ions of MFI, in the gas", "The ions of GeIX, in the gas", "The ions of GeFX, in the gas", "The ions of GeFₙI, in the gas", "The ions of GeF₂₋ₙIₙ, in the gas", "The ions of GeFIₙ, in the gas"], "method": {"structure": "The lowest form found of the neutral, a singlet, from starts that the learned potential OrbMol-v2 proposed. It was relaxed in ωB97X-D3(BJ), in PySCF.", "cross_section": "The binary-encounter-Bethe (BEB) model of Kim and Rudd (Phys. Rev. A 50, 3954), a formula with no fitted constant, on the binding and kinetic energies of Hartree–Fock orbitals from PySCF 2.15.1. Those are in def2-TZVP. The level with the largest share (91%) of the orbital that ωB97X-D3(BJ)'s ion lacks is moved to ωB97M-V's vertical ionisation energy, as is any that lies above that, and the others keep Hartree–Fock's energies, which are often too deep. The rates depend strongly on those levels, so they're rougher than the peak. It's the total over all the ions that a collision gives, but leaves out excitation followed by autoionisation. Orbitals of like energies are listed together. Atoms beyond Ne have that basis uncontracted, and SBKJC core potentials, after Huo and Kim (Chem. Phys. Lett. 319, 576). Ionisation from those cores is left out.", "on_G₀W₀'s_levels": "The same sum, on ωB97X-D3(BJ)'s orbitals in that basis, with their binding energies from PySCF's G₀W₀ (density-fitted, by analytic continuation), and with no level moved. Each estimates a band of the photoelectron spectrum, without spin–orbit coupling, though beyond about 20 eV a real band often breaks up into satellites. Levels that DFT puts deeper than 40 eV only keep DFT's energies, and are marked so. A level's make-up is Löwdin's, in the free atoms' orbitals.", "dipole_and_polarisability": "ωB97M-V without its VV10 term, in PySCF, with all electrons in x2c-TZVPPall and diffuse functions. The polarisability is the electronic part alone, from the dipole in small static fields."}, "checks_against_measurements": ["On 13 measured peak cross sections of main-group molecules (etchants, CO2 and halides of Si, Ga, Ge and Sn), BEB on Hartree–Fock's levels is off by a mean of 1.54 Å² (20.6%), and it misses the limits that were set beforehand (20% in values, 50% in their differences, and 85% of those with the right sign). Its mean signed error is -9.8%, and its largest is 3.71 Å². Its differences between related molecules are 38% off, and 10 of the 11 that are clearly not zero have the right sign. On those 13, BEB on G₀W₀'s levels is off by 22.7%, and misses the limits too. On 7 more (alcohols, oxides of nitrogen and C2H2), which are too few to judge, the two are off by 12.5% and 20.6%, or 16.1% and 19.5% with a rough value for SiMe4.", "The rates, and the cross sections away from the peak, aren't checked.", "On 240 measured photoelectron bands up to 20 eV, of 50 small closed-shell molecules with no metal (matched in order), G₀W₀ is off by a mean of 0.24 eV (1.6%) and at most 1.0 eV, which passes the limit of 3% that was set beforehand. On 58 measured first bands of closed shells, many with heavy atoms, G₀W₀ is off by a mean of 0.15 eV (1.3%) and at most 0.5 eV, which passes the limit of 3% that was set beforehand. Radicals' aren't checked.", "On 16 measured polarisabilities (of hydrides, halides, three metallocenes and OsO4), ωB97M-V is off by a mean of 0.31 Å³ (3.6%), which passes the limit of 6% that was set beforehand, as do its trends. It had no case like this one, so this counts as unchecked."], "vertical_ionisation_energy_eV": {"ωB97M-V": 9.7, "PBE0-D3(BJ)": 9.69, "r²SCAN-D4": 9.67, "B2GP-PLYP-D3(BJ)": 9.73, "CCSD(T)": 9.77}, "Hartree–Fock_orbitals_[binding_eV,kinetic_eV,electrons]": [[10.0, 16.2, 2, "moved to the ionisation energy"], [10.5, 12.7, 2], [10.5, 15.1, 2], [14.8, 31.5, 2], [17.2, 79.2, 4], [19.8, 54.4, 2], [24.6, 10.6, 2], [42.1, 103.2, 2], [714.8, 1013.4, 2]], "BEB_cross_section_Å²": {"10 eV": 0.0594, "12 eV": 1.0, "15 eV": 2.56, "20 eV": 4.73, "30 eV": 7.4, "50 eV": 9.09, "70 eV": 9.17, "100 eV": 8.6, "200 eV": 6.54, "500 eV": 3.74, "1000 eV": 2.25}, "its_peak": {"eV": 62, "Å²": 9.22}, "BEB_rate_coefficient_for_Maxwellian_electrons_m³_per_s": {"kT = 2 eV": {"value": 4.4e-16, "with_the_methods'_highest_and_lowest_ionisation_energies": [4.3e-16, 4.5e-16]}, "kT = 3 eV": {"value": 3.2e-15, "with_the_methods'_highest_and_lowest_ionisation_energies": [3.2e-15, 3.2e-15]}, "kT = 5 eV": {"value": 1.8e-14, "with_the_methods'_highest_and_lowest_ionisation_energies": [1.8e-14, 1.8e-14]}, "kT = 10 eV": {"value": 7.9e-14, "with_the_methods'_highest_and_lowest_ionisation_energies": [7.8e-14, 7.9e-14]}}, "on_G₀W₀'s_levels": {"G₀W₀_levels_[binding_eV,kinetic_eV,electrons,make-up]": [[9.9, 18.3, 2, "62% I 5p"], [10.2, 13.7, 2, "92% I 5p"], [10.2, 17.9, 2, "77% I 5p"], [13.9, 45.6, 2, "43% F 2p, 22% Ge 4s"], [14.9, 76.6, 4, "90% F 2p"], [17.8, 43.1, 2, "44% F 2p, 37% Ge 4s"], [21.3, 10.6, 2, "82% I 5s"], [35.9, 103.5, 2, "89% F 2s"], [673.2, 1012.9, 2, "100% F 1s", "DFT's"]], "BEB_cross_section_Å²": {"10 eV": 0.0163, "12 eV": 1.03, "15 eV": 2.6, "20 eV": 4.95, "30 eV": 7.86, "50 eV": 9.7, "70 eV": 9.82, "100 eV": 9.23, "200 eV": 7.04, "500 eV": 4.04, "1000 eV": 2.43}, "its_peak": {"eV": 62, "Å²": 9.86}, "BEB_rate_coefficient_for_Maxwellian_electrons_m³_per_s": {"kT = 2 eV": 4.5e-16, "kT = 3 eV": 3.3e-15, "kT = 5 eV": 1.9e-14, "kT = 10 eV": 8.3e-14}, "agreement": "Its first level, at 9.91 eV, is within 1% of ωB97M-V's vertical ionisation energy without its spin–orbit shift. Its peak is 7% above that on Hartree–Fock's levels, and its rate at kT = 3 eV is 3% above theirs."}, "in_ωB97M-V": {"dipole_moment_D": 2.24, "mean_polarisability_Å³": 10.1}, "atoms_in_ωB97X-D3(BJ)_Å": "Ge 0.000 0.000 0.000; F -1.570 -0.751 0.209; I 1.033 -1.715 -1.531", "run_times": ["ωB97X-D3(BJ) relaxations of a neutral species, with its vibrations, and its single points in four functionals and with spin–orbit coupling, and its ions at that structure, its Hartree–Fock orbitals and its dipole in small fields, in PySCF (3 atoms): 298 s on 4 vCPUs (AMD EPYC).", "ωB97X-D3(BJ) single points of a neutral and its cation, with the neutral's Hartree–Fock orbitals and G0W0 levels, in PySCF (3 atoms): 20 s on 4 vCPUs (Intel Xeon)."]}